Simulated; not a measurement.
{"formula": "Na2Ti2Sb2O", "space_group": "I4/mmm", "property": "relaxed structure and ground state", "method": {"name": "MS2", "program": "VASP 6.6.1", "in_general": "The crystal is relaxed with density functional theory in VASP, a plane-wave PAW code, using MS2, a meta-GGA functional, with spin. DFT starts from a learned potential's guess (PET-MAD or PET-OMat) where that lies near the starting structure, and from the starting structure too where the guess goes far. A few collinear magnetic orders are tried wherever a moment survives, and the relaxation keeps the starting symmetry unless such an order lowers it. All this is at 0 K, for perfectly ordered crystals, without zero-point energy, spin–orbit coupling, a Hubbard U or long-range dispersion forces. VASP gives the energies, forces and stresses, and our own optimiser moves the atoms and the cell, with the stress corrected for the finite cutoff. In our tests, runs on one structure settled in states up to 0.17 eV per atom apart, and volumes were up to 8% too small.", "caveats": ["The ground state's runs didn't search the filling of the open d or f shell, so a state of lower energy, perhaps with a gap, may have been missed.", "In our tests on magnetic metals, MS2's runs in VASP on one structure settled in states up to 0.17 eV per atom apart."]}, "values": {"volume_Å3_per_atom": 20.3, "density_g_per_cm3": 4.69, "formation_energy_eV_per_atom": -1.135, "band_gap_eV": 0.0, "magnetic_order": "antiferromagnetic", "net_spin_moment_μB_per_formula_unit": 0.0, "largest_atomic_spin_moment_μB": 0.52}, "structure": {"cell": {"a": 4.142, "c": 16.569}, "sites": [["Na", "4e", 0, 0, 0.182], ["Ti", "4c", 0, 0.5, 0], ["Sb", "4e", 0, 0, 0.3789], ["O", "2a", 0, 0, 0]], "relaxed_in": "MS2", "starting_structure": "a measured one from the Crystallography Open Database", "before_relaxation": {"space_group": "I4/mmm", "cell": {"a": 4.153, "c": 16.56}, "sites": [["Na", "4e", 0, 0, 0.1812], ["Ti", "4c", 0, 0.5, 0], ["Sb", "4e", 0, 0, 0.3785], ["O", "2a", 0, 0, 0]]}}, "measured": ["Measured at an unlisted temperature: a = 4.153 Å and c = 16.560 Å (Ozawa et al., Journal of Solid State Chemistry 153, 275, 2000; COD 1521710). The relaxed volume is 0.5% smaller. In the measured cell, the relaxed fractional coordinates put every atom within 0.02 Å of its measured place."], "notes_on_the_results": {"notes": ["Relaxed Na₂Ti₂Sb₂O: space group I4/mmm, 7 atoms in the primitive cell, 20.30 Å³ per atom, 4.69 g/cm³", "Neighbours: Na has 1 O at 3.02 Å and 5 Sb (4 at 3.10 and 1 at 3.26 Å). Ti has 2 O at 2.07 Å (180° apart), 4 Sb at 2.88 Å and 4 Ti at 2.93 Å. Sb has 4 Ti at 2.88 Å and 5 Na (4 at 3.10 and 1 at 3.26 Å). O has 4 Ti at 2.07 Å and 2 Na at 3.02 Å [OTi₄ square]. The shortest Na–Ti distance is 3.66 Å and Na–Na 3.70 Å.", "Formation energy: −1.135 eV per atom, from bcc Na (space group Im-3m), hcp Ti (space group P6_3/mmc), rhombohedral Sb (space group R-3m) and O₂ molecules.", "Magnetism: antiferromagnetic, with no net moment. Spins are opposed in half of the Ti–Ti pairs at 2.93 Å and in half at 4.14 Å. The spins form (101) layers 2.0 Å apart, two up and two down. The pairs that O bridges at over 140° are Ti–O–Ti at 4.14 Å (180°), half opposed. The moments within atomic spheres, whose radii are about 0.4 of each atom's shortest bond and so grow with it, are Ti ±0.52 and ±0.35 μB.", "This is the lowest state found from nine collinear starts. On the structure relaxed from parallel spins, rougher runs with fewer k-points give the states these energies in meV per Ti, by the share of Ti–Ti pairs that are opposed: this order (half at 2.92 Å, half at 4.12 Å and half at 8.33 Å), −20; all at 2.92 Å, none at 4.12 Å and none at 8.33 Å (0.2 μB on Ti), −8.0; all at 2.92 Å, none at 4.12 Å and all at 8.33 Å (0.2 μB on Ti), −6.9; none at 2.92 Å, none at 4.12 Å and all at 8.33 Å, −0.5; parallel (0.3 μB on Ti), 0. With each relaxed and with the full k-points, this state lies 35 meV per Ti below parallel spins. The list leaves out the state without moments, which lies at +18.6.", "This order strains the crystal by up to 1.5% and shifts atoms by up to 0.04 Å, which is averaged out in the structure above. Before that averaging, half of Ti has 2 O at 2.03 and 2.05 Å and half has 2 O at 2.10 Å.", "Band gap (MS2): none, as the valence and conduction bands overlap, by at least 0.15 eV. The density of states at the Fermi level, averaged over about 0.1 eV, is 0.07 per eV per atom."]}, "run_times": {"this_calculation": ["VASP, MS2 single point, 7 runs (light settings): from 2.9 min (7 atoms, 243 k-points) to 24 min (14 atoms, 100 k-points, spin-polarised) on 4 vCPUs (AMD EPYC), summing to 58 min.", "VASP, MS2 single point, 8 runs (spin-polarised): from 8.9 min (14 atoms, 100 k-points, light settings) to 44 min (28 atoms, 50 k-points, light settings) on 16 vCPUs (AMD EPYC), summing to 3.3 h.", "The learned potential PET-OMat, finite-difference Hessian to precondition DFT's relaxation, 4 runs: from 8 s (7 atoms) to 14 s (14 atoms) on 4 vCPUs (AMD EPYC), summing to 46 s.", "VASP, MS2 relaxation, 4 runs (spin-polarised): from 7.2 min (7 atoms, 147 k-points, 3 steps) to 51 min (14 atoms, 80 k-points, 5 steps) on 16 vCPUs (AMD EPYC), summing to 85 min.", "VASP, MS2 single point with band energies (14 atoms, 288 k-points, bands at 240 k-points, spin-polarised): 55 min on 32 vCPUs (Intel Xeon).", "Together these used 109 vCPU-hours."]}}